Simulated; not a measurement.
{"formula": "Ba2InNbO6", "space_group": "Fm-3m", "property": "Seebeck coefficient against doping and temperature", "of": {"carriers": "holes"}, "method": {"name": "Boltzmann equation at a constant relaxation time, on r²SCAN's bands with spin–orbit coupling", "program": "The DFT code and BoltzTraP2 26.3.1"}, "notes": ["BoltzTraP2 interpolated the bands from 68 k-points that symmetry leaves distinct, and misses further points near the edges by about 1 meV.", "Each mass is that of one parabolic band with as many holes and the same conductivity or Seebeck coefficient.", "While one sign of carrier conducts, the coefficient depends on how the relaxation time changes with energy, and not on its length. The second set of values has scattering in proportion to the density of states, which in doped crystals missed measurements by more, nearly always falling short, and sometimes had the wrong sign.", "Doping only moves the Fermi level in the static crystal's bands, which is crude at 10²¹ per cm³. Phonon drag and polarons are left out, and whether the crystal can be so doped or so heated isn't calculated.", "The remaining notes are on the crystal's structure and ground state.", "In a wide-gap oxide of Ti, V, Nb, Ta, Mo or W, the gap in r²SCAN is typically 0 to 15% below the measured edge of absorption, by our tests."], "caution": "Some of these results are doubtful; see the notes after them.", "values": {"net_doping_per_cm3": [1e+18, 1e+19, 1e+20, 1e+21], "seebeck_coefficient_microvolt_per_K": {"300 K": [748, 550, 354, 166], "600 K": [823, 625, 427, 231], "900 K": [865, 666, 468, 271]}, "seebeck_coefficient_with_scattering_by_density_of_states_microvolt_per_K": {"300 K": [686, 488, 296, 136], "600 K": [781, 583, 385, 194], "900 K": [826, 627, 429, 233]}, "conductivity_over_relaxation_time_1e18_per_ohm_m_s": {"300 K": [0.013, 0.13, 1.3, 13], "600 K": [0.012, 0.12, 1.2, 11], "900 K": [0.01, 0.1, 1.0, 10]}, "fermi_level_below_the_valence_band_top_eV": {"300 K": [-0.15, -0.09, -0.03, 0.04], "600 K": [-0.37, -0.25, -0.13, 0.0], "900 K": [-0.61, -0.43, -0.25, -0.06]}, "conductivity_mass_in_electron_masses": {"300 K": [2.2, 2.2, 2.2, 2.2], "600 K": [2.4, 2.4, 2.4, 2.5], "900 K": [2.7, 2.7, 2.7, 2.8]}, "seebeck_mass_in_electron_masses": {"300 K": [7.2, 7.2, 7.2, 7.1], "600 K": [6.4, 6.4, 6.4, 6.2], "900 K": [5.9, 5.9, 5.9, 5.8]}, "highest_power_factor_over_relaxation_time_1e10_W_per_m_K2_s": {"300 K": 35, "600 K": 61, "900 K": 74}, "doping_at_that_power_factor_per_cm3": {"300 K": 1e+21, "600 K": 1e+21, "900 K": 1e+21}, "seebeck_coefficient_at_that_power_factor_microvolt_per_K": {"300 K": 166, "600 K": 231, "900 K": 271}, "gap_of_these_bands_eV": 4.04}, "structure": {"cell": {"a": 8.307}, "sites": [["Ba", "8c", 0.25, 0.25, 0.25], ["In", "4a", 0, 0, 0], ["Nb", "4b", 0.5, 0.5, 0.5], ["O", "24e", 0.2603, 0, 0]], "relaxed_in": "r²SCAN", "starting_structure": "a calculated one from the Materials Project"}, "ground_state": {"method": "r²SCAN", "program": "dft", "energy_above_hull_meV_per_atom": 0, "magnetic_order": "none"}, "notes_on_the_results": {"notes": ["The bands have a gap of 4.04 eV, against a gap of 4.04 eV without spin–orbit coupling.", "Within 0.3 eV of their top, the valence bands have maxima at Γ (one valley, shared by 2 bands), at Γ (one valley, 0.02 eV lower), at L (4 valleys, 0.17 eV lower) and at L (4 valleys, 0.22 eV lower). Valleys with a barrier of under 15 meV between them count as one.", "The highest power factor is sought among the dopings of 10¹⁷ to 10²¹ per cm³ that give the coefficient the carriers' own sign, and leave the Fermi level within 0.5 eV of the gap. At 300, 600 and 900 K it is still rising at one of those limits."], "on_the_method": {"known_error": "In our only tests with gaps over 1 eV in r²SCAN, on three oxides and TiCoSb, whose gaps reach 2.2 eV, it fell short of all 14 measured coefficients, typically by a third."}}, "run_times": {"this_property": ["r²SCAN+SOC single point with band energies (10 atoms, 4×4×4 k-mesh, bands at 20 k-points): 18 s on 4 vCPUs (AMD EPYC).", "r²SCAN+SOC single point with band energies (10 atoms, 4×4×4 k-mesh, bands at 76 k-points): 16 s on 16 vCPUs (AMD EPYC).", "BoltzTraP2, band interpolation and Boltzmann transport (10 atoms, 13 bands, 68 irreducible k-points): 7 s on 4 vCPUs (Intel Xeon).", "BoltzTraP2, band interpolation and search for valleys (10 atoms, 13 bands, 68 irreducible k-points): 3 s on 4 vCPUs (Intel Xeon).", "Together these used 6.1 vCPU-minutes."]}}